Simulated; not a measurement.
{"formula": "Mg2Au8Sn", "space_group": "Immm", "property": "Mössbauer parameters", "of": {"nucleus": "197Au"}, "method": {"name": "r²SCAN", "program": "dft", "known_error": "Those of linear gold(I) were 11 to 38% too small, and those of square-planar gold(III) up to 1.9 mm/s off, most of all where the measured one is near zero."}, "notes": ["Spin–orbit coupling is left out, which can move the gradients at and beside Au and Sn. In our tests it moved some heavy elements' by next to nothing, and Bi's in Bi₂Se₃ by over half.", "Where the asymmetry is near 1, the signs and Vzz's axis say little."], "caution": "Some of these results are doubtful; see the notes after them.", "structure": {"cell": {"a": 4.556, "b": 6.785, "c": 13.087}, "sites": [["Mg", "4i", 0, 0, 0.1931], ["Au", "4g", 0, 0.2082, 0], ["Au", "4j", 0.5, 0, 0.3285], ["Au", "8l", 0, 0.2884, 0.3565], ["Sn", "2c", 0.5, 0.5, 0]], "relaxed_in": "r²SCAN", "starting_structure": "a calculated one from the Alexandria database"}, "values": {"sites": {"Au1": {"isomer_shift_mm_per_s": null, "quadrupole_splitting_mm_per_s": -0.39, "Vzz_1e21_V_per_m2": -3.55, "asymmetry": 0.41, "Vzz_axis": "along c"}, "Au2": {"isomer_shift_mm_per_s": null, "quadrupole_splitting_mm_per_s": 1.21, "Vzz_1e21_V_per_m2": 11.0, "asymmetry": 0.46, "Vzz_axis": "along a"}, "Au3": {"isomer_shift_mm_per_s": null, "quadrupole_splitting_mm_per_s": 1.5, "Vzz_1e21_V_per_m2": 12.6, "asymmetry": 0.9, "Vzz_axis": "towards a neighbouring Mg"}}}, "ground_state": {"method": "r²SCAN", "program": "dft", "energy_above_hull_meV_per_atom": 73, "magnetic_order": "none"}, "notes_on_the_results": {"notes": ["The parameters are for atoms at rest. Velocities are for the γ ray of 77.3 keV. The splitting has the sign of eQVzz, for the ground level's tabulated quadrupole moment Q of +547 mb (Stone, IAEA, INDC(NDS)-0833, 2021). A site's number counts its element's sites in the structure's order.", "At Au1 the isomer shift comes out as +1.19 mm/s.", "At Au1, a coarser mesh of k-points changes the quadrupole splitting by 0.03 mm/s.", "At Au2 the isomer shift comes out as +0.57 mm/s.", "At Au3 the isomer shift comes out as +2.21 mm/s.", "By Löwdin's projections in the DFT code, Au1's d orbitals hold 9.77 electrons, and dxy + dx²−y² − (dxz + dyz)/2 − dz² is 0.00, with z along the axis of Vzz; Au2's d orbitals hold 9.78 electrons, and dxy + dx²−y² − (dxz + dyz)/2 − dz² is −0.01, with z along the axis of Vzz; Au3's d orbitals hold 9.77 electrons, and dxy + dx²−y² − (dxz + dyz)/2 − dz² is −0.05, with z along the axis of Vzz. These counts move charge from anions to cations, so they compare only between sites with like neighbours, and to about 0.03 electron. A positive imbalance makes Vzz more positive, but uneven p orbitals, which aren't counted, often outweigh it.", "The isomer shift is against a source in Pt, from the density at the nucleus by a straight line that is fitted to the measured shifts of 12 sites. It misses those by nearly a fifth of their range, so the shift isn't given as a value.", "The remaining notes are on the crystal's structure and ground state.", "The crystal's relaxation began in space group C2/m with 11 atoms in the primitive cell, and ended within 0.03 Å of the higher symmetry of space group Immm."]}, "run_times": {"this_property": ["r²SCAN single point with electric field gradients (11 atoms, 960 k-points): 96 s on 4 vCPUs (Intel Xeon).", "r²SCAN single point with electric field gradients on a coarser k-mesh as a check (11 atoms, 480 k-points): 14 s on 4 vCPUs (AMD EPYC).", "r²SCAN single point (11 atoms, 480 k-points): 46 s on 4 vCPUs (AMD EPYC).", "Together these used 10 vCPU-minutes."]}}